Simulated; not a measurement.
{"formula": "Y5AgZn2", "space_group": "I4/mcm", "property": "optical response and colour of a metal", "method": {"name": "r²SCAN", "program": "dft", "known_error": "In our tests on 21 metals, its reflectance near 633 nm missed the measured one by 4 percentage points in the median, but by 19 to 28 in copper, TiN and AuAl₂, and in an earlier test by 38 in VN."}, "notes": ["The spectrum is that of independent particles, without local fields or spin–orbit coupling. The free electrons' damping isn't calculated, but taken as 0.1 eV. The transitions between bands are smeared by 0.1 eV, and their lifetimes, which would smooth peaks and dips, are left out.", "A reflectance is a flat surface's at normal incidence, and the colour is that of its mirror reflection in daylight. They and ε are means over polarisations. The film is free-standing and has that mean ε, and the sunlight is AM1.5G. The sphere is far smaller than the wavelength, and a value for a range is a mean over photon energy.", "The lowest plasmon is taken as the first energy at which ε₁ rises through zero with an ε₂ under 2, or under 5 if that zero is sharp. The strongest peak of energy loss can lie far higher. Over 8 eV ε₁ often grazes zero, so the plasmon can be many eV wide, and another zero could have counted. Its energy hasn't been tested against measurement."], "structure": {"cell": {"a": 7.381, "c": 15.289}, "sites": [["Y", "4c", 0, 0, 0], ["Y", "16l", 0.1679, 0.6679, 0.1487], ["Ag", "4a", 0, 0, 0.25], ["Zn", "8h", 0.3796, 0.8796, 0]], "relaxed_in": "r²SCAN", "starting_structure": "a calculated one from the Alexandria database"}, "values": {"unscreened_plasma_energy_of_free_electrons_eV": 2.06, "least_unscreened_plasma_energy_over_polarisations_eV": 1.89, "polarisation_of_plasmon_and_onset": "across c", "lowest_plasmon_eV": 12.51, "interband_onset_eV": null, "reflectance_percent": {"450 nm": 48, "550 nm": 60, "633 nm": 65, "650 nm": 66}, "permittivity_at_633_nm": {"ε1": -9.2, "ε2": 11}, "interband_ε2": {"0.5 eV": 85, "0.75 eV": 51, "1 eV": 47, "1.25 eV": 38, "1.5 eV": 23, "2 eV": 11, "3 eV": 5.5, "5 eV": 5.2}, "plasmonic_quality_−ε1/ε2_at_633_nm": 0.83, "colour_CIELAB": {"L*": 82, "a*": 1, "b*": 12, "C*": 12}, "sunlight_absorbed_by_an_opaque_piece_percent": 37, "daylight_through_a_10_nm_film_percent": 42, "width_of_hyperbolic_range_eV": 0.0, "absorption_of_a_small_sphere_in_water_um2_per_um3": {"400 to 700 nm": 32, "700 to 1350 nm": 4.4}, "mean_interband_ε2_from_800_to_2500_nm": 46}, "ground_state": {"method": "r²SCAN", "program": "dft", "energy_above_hull_meV_per_atom": 43, "magnetic_order": "none"}, "notes_on_the_results": {"notes": ["The free electrons' plasma energy is 2.06 eV (2.1 across c and 1.9 along c). The plasmon is given for light polarised across c, where the crystal conducts best. That polarisation's ε₁ first rises through zero at 4.17 eV, but with an ε₂ of 4.8 that is too damped to count as a plasmon. With such a loss a zero counts only if its width is under a fifth of its energy, and this one's width is 2.67 eV. The lowest zero that is sharp, or has little loss, is the plasmon at 12.51 eV.", "Up to 8 eV, the mean ε₂ of the transitions between bands has a local peak of 6.5 at 5.2 eV. For light polarised across c, the ε₂ of the transitions between bands is already over 1 at 0.3 eV, the lowest energy that is looked at, so no onset is given. A clear window, in which it stays under 1 just above the plasmon, is looked for only where the plasmon lies under 5 eV.", "At 633 nm, by axis, ε is −11 + 12i across c and −5.6 + 9.4i along c. Depending on the polarisation, it reflects 68% across c and 57% along c, a contrast of 11 points.", "The absorption of a small sphere of it in water has no strong, clear peak between 0.5 and 5 eV. The sphere's plasmon needs ε₁ near −3.5 and a small ε₂.", "From 2.67 eV to 4.17 eV, ε₁ is negative for one polarisation and positive for another, and that is the widest of several such stretches. But to count as hyperbolic it has to be larger in size than ε₂ in both, and no such range is 0.05 eV wide. Within that stretch it comes nearest at 3.20 eV, where ε is −2.0 + 4.7i across c and 2.0 + 6.3i along c."]}, "run_times": {"this_property": ["r²SCAN single point with independent-particle optics (16 atoms, 147 k-points, 265 bands, k·p interpolation between the k-points): 3.3 min on 4 vCPUs (Intel Xeon)."]}}